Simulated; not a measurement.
{"formula": "InMoO4", "space_group": "P2_1/c", "property": "magnetic ground state among collinear orders", "method": {"name": "r²SCAN+U (U = 2.7 eV on Mo)", "program": "dft", "known_error": "On oxides and halides with a U in our tests, it told rightly whether a magnet has a net moment or is an antiferromagnet in 158 of 184, missed measured ordered moments by 0.3 μB on average, and gave an order to 10 of 11 that really have none. Its competing phases and elements may have used one too. Put on one zero, their energies agreed within 0.13 meV per atom in nine of ten, but about one magnetic run in fifty ended in another state."}, "notes": ["The moments are spins alone, and a site's is that within a sphere whose radius is about 0.4 of its atom's shortest bond. That holds only a third to three quarters of a 4d or 5d ion's spin.", "A label such as O4 counts that element's sites, in the structure's order.", "The gap in r²SCAN+U may be too narrow, but a U on Mo or W can also open a gap in a crystal that is really a metal.", "A U can give moments to a compound with one d electron that really has none, as it does the metal SrVO₃, and VO₂, whose ions really pair."], "caution": "Some of these results are doubtful; see the notes after them.", "values": {"magnetic_order": "ferromagnetic", "kind_of_order_is_decided_in_this_method": true, "net_moment_μB_per_formula_unit": 1.0, "magnetisation_T": 0.16, "site_moments_μB": {"Mo": 0.53, "O4": -0.05}, "list_of_orders": [{"order": "parallel spins", "energy_meV_per_magnetic_atom": 0}, {"order": "spins opposed in none of the Mo–Mo pairs at 3.70 Å, none at 3.75 Å and all at 5.70 Å", "energy_meV_per_magnetic_atom": 0.7}, {"order": "spins opposed in none of the Mo–Mo pairs at 3.70 Å, all at 3.75 Å and all at 5.70 Å", "energy_meV_per_magnetic_atom": 7.4}, {"order": "spins opposed in none of the Mo–Mo pairs at 3.70 Å, all at 3.75 Å and none at 5.70 Å", "energy_meV_per_magnetic_atom": 7.8}, {"order": "spins opposed in all of the Mo–Mo pairs at 3.70 Å, none at 3.75 Å and none at 5.70 Å", "energy_meV_per_magnetic_atom": 18.4}]}, "structure": {"cell": {"a": 7.453, "b": 5.256, "c": 7.497, "beta": 101.06}, "sites": [["In", "4e", 0.1613, 0.2385, 0.3469], ["Mo", "4e", 0.3291, 0.748, 0.6679], ["O", "4e", 0.1026, 0.5738, 0.1884], ["O", "4e", 0.1954, 0.0547, 0.091], ["O", "4e", 0.3103, 0.6071, 0.9275], ["O", "4e", 0.4429, 0.1006, 0.7916]], "relaxed_in": "r²SCAN+U (U = 2.7 eV on Mo)", "starting_structure": "a calculated one from the Alexandria database"}, "ground_state": {"method": "r²SCAN+U", "program": "dft", "energy_above_hull_meV_per_atom": 26}, "notes_on_the_results": {"notes": ["By their coarse meshes of k-points, the list's energies can be several meV off.", "Another structure of this formula, one from Alexandria in space group Cmmm, lies 18 meV per atom below the crystal.", "This is the lowest state found from 16 collinear starts. The list's distances and energies, per Mo, are from rougher runs with fewer k-points, on the structure relaxed from parallel spins. With the full k-points, and relaxed only where that promised a gain, the best other state lies 0.7 meV per Mo higher. The list leaves out further states, from +8.3 up.", "The electrons with a U may settle in several states, and this is the lowest that a search found in this cell."]}}